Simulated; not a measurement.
{"formula": "OsSbSe", "space_group": "P2_1/c", "property": "infrared spectrum", "method": {"name": "r²SCAN, from the harmonic vibrations at Γ and the Born charges", "program": "dft", "known_error": "In our tests of r²SCAN on 200 measured infrared and Raman lines of 41 crystals, half of the frequencies were within 1.6% and nine in ten within 7%, soft ones worst, but no intensity was compared with a measurement."}, "notes": ["By symmetry, the optical modes are 9Ag + 9Bg, seen in Raman spectra alone; and 8Au + 7Bu, seen in infrared spectra alone.", "Only a few kinds of bond are examined in naming a mode's motion, so it may also stretch others.", "The lines are at their harmonic, transverse frequencies. Stability away from Γ wasn't calculated. Intensities are areas, averaged over directions and for a mole of the formula as it's written. A relative one has the largest as 100, and is null where symmetry forbids the line. Brackets give the direction of the field that is absorbed. Only the main shares of the kinetic energy are given.", "The values leave out spin–orbit coupling.", "The remaining notes are on the crystal's structure and ground state.", "The gap in r²SCAN is typically 20 to 30% too narrow, by our tests.", "With spin–orbit coupling a gap in r²SCAN is usually too narrow, so it needn't be nearer the real one than the gap without."], "structure": {"cell": {"a": 6.414, "b": 6.338, "c": 6.454, "beta": 112.8}, "sites": [["Os", "4e", 0.2131, 0.0053, 0.2001], ["Sb", "4e", 0.3553, 0.635, 0.121], ["Se", "4e", 0.1502, 0.1331, 0.8175]], "relaxed_in": "r²SCAN", "starting_structure": "a calculated one from the Materials Project"}, "values": {"infrared_active_lines": 15, "strongest_line_cm-1": 199, "its_intensity_km_per_mol": 244, "total_intensity_km_per_mol": 1052, "highest_polar_longitudinal_frequency_cm-1": 285, "lines": [{"frequency_cm-1": 99, "symmetry": "Ag", "relative_intensity": null, "raman_active": true, "kinetic_energy": "Sb 57%, Os 23%, Se 20%"}, {"frequency_cm-1": 102, "symmetry": "Bg", "relative_intensity": null, "raman_active": true, "kinetic_energy": "Sb 45%, Os 31%, Se 24%"}, {"frequency_cm-1": 113, "symmetry": "Au (∥ b)", "relative_intensity": 0, "raman_active": false, "kinetic_energy": "Os 63%, Sb 27%"}, {"frequency_cm-1": 120, "symmetry": "Ag", "relative_intensity": null, "raman_active": true, "kinetic_energy": "Os 63%, Sb 25%"}, {"frequency_cm-1": 120, "symmetry": "Bg", "relative_intensity": null, "raman_active": true, "kinetic_energy": "Os 61%, Sb 25%"}, {"frequency_cm-1": 127, "symmetry": "Au (∥ b)", "relative_intensity": 13, "raman_active": false, "kinetic_energy": "Sb 49%, Os 38%"}, {"frequency_cm-1": 152, "symmetry": "Au (∥ b)", "relative_intensity": 17, "raman_active": false, "kinetic_energy": "Os 56%, Sb 37%"}, {"frequency_cm-1": 153, "symmetry": "Bu (⊥ b)", "relative_intensity": 45, "raman_active": false, "kinetic_energy": "Sb 63%, Os 34%"}, {"frequency_cm-1": 154, "symmetry": "Ag", "relative_intensity": null, "raman_active": true, "kinetic_energy": "Sb 59%, Os 40%"}, {"frequency_cm-1": 158, "symmetry": "Bg", "relative_intensity": null, "raman_active": true, "kinetic_energy": "Sb 65%, Os 33%"}, {"frequency_cm-1": 159, "symmetry": "Bu (⊥ b)", "relative_intensity": 15, "raman_active": false, "kinetic_energy": "Os 82%, Sb 16%"}, {"frequency_cm-1": 164, "symmetry": "Ag", "relative_intensity": null, "raman_active": true, "kinetic_energy": "Sb 53%, Se 36%"}, {"frequency_cm-1": 171, "symmetry": "Bg", "relative_intensity": null, "raman_active": true, "kinetic_energy": "Sb 45%, Se 28%, Os 27%"}, {"frequency_cm-1": 181, "symmetry": "Ag", "relative_intensity": null, "raman_active": true, "kinetic_energy": "Os 77%, Sb 18%"}, {"frequency_cm-1": 183, "symmetry": "Bg", "relative_intensity": null, "raman_active": true, "kinetic_energy": "Os 82%"}, {"frequency_cm-1": 184, "symmetry": "Au (∥ b)", "relative_intensity": 3, "raman_active": false, "kinetic_energy": "Sb 53%, Os 34%"}, {"frequency_cm-1": 185, "symmetry": "Bu (⊥ b)", "relative_intensity": 44, "raman_active": false, "kinetic_energy": "Sb 80%, Os 15%"}, {"frequency_cm-1": 192, "symmetry": "Au (∥ b)", "relative_intensity": 48, "raman_active": false, "kinetic_energy": "Sb 54%, Se 25%, Os 21%"}, {"frequency_cm-1": 199, "symmetry": "Bu (⊥ b)", "relative_intensity": 100, "raman_active": false, "kinetic_energy": "Sb 53%, Os 35%"}, {"frequency_cm-1": 199, "symmetry": "Ag", "relative_intensity": null, "raman_active": true, "kinetic_energy": "Sb 56%, Se 23%, Os 21%"}, {"frequency_cm-1": 208, "symmetry": "Ag", "relative_intensity": null, "raman_active": true, "kinetic_energy": "Se 68%, Os 17%"}, {"frequency_cm-1": 213, "symmetry": "Bg", "relative_intensity": null, "raman_active": true, "kinetic_energy": "Sb 38%, Os 35%, Se 27%"}, {"frequency_cm-1": 214, "symmetry": "Bu (⊥ b)", "relative_intensity": 34, "raman_active": false, "kinetic_energy": "Se 77%", "motion": "stretches Os–Se"}, {"frequency_cm-1": 217, "symmetry": "Ag", "relative_intensity": null, "raman_active": true, "kinetic_energy": "Se 47%, Os 37%, Sb 16%", "motion": "stretches Os–Se"}, {"frequency_cm-1": 217, "symmetry": "Bg", "relative_intensity": null, "raman_active": true, "kinetic_energy": "Se 41%, Sb 35%, Os 24%", "motion": "stretches Os–Se"}, {"frequency_cm-1": 218, "symmetry": "Au (∥ b)", "relative_intensity": 26, "raman_active": false, "kinetic_energy": "Se 74%"}, {"frequency_cm-1": 219, "symmetry": "Bu (⊥ b)", "relative_intensity": 15, "raman_active": false, "kinetic_energy": "Se 81%"}, {"frequency_cm-1": 221, "symmetry": "Au (∥ b)", "relative_intensity": 0, "raman_active": false, "kinetic_energy": "Se 60%, Sb 35%"}, {"frequency_cm-1": 236, "symmetry": "Bg", "relative_intensity": null, "raman_active": true, "kinetic_energy": "Se 71%, Sb 23%"}, {"frequency_cm-1": 252, "symmetry": "Ag", "relative_intensity": null, "raman_active": true, "kinetic_energy": "Se 89%", "motion": "stretches Os–Se"}, {"frequency_cm-1": 271, "symmetry": "Au (∥ b)", "relative_intensity": 29, "raman_active": false, "kinetic_energy": "Se 77%, Os 22%", "motion": "stretches Os–Se"}, {"frequency_cm-1": 273, "symmetry": "Bu (⊥ b)", "relative_intensity": 42, "raman_active": false, "kinetic_energy": "Se 79%, Os 18%", "motion": "stretches Os–Se"}, {"frequency_cm-1": 279, "symmetry": "Bg", "relative_intensity": null, "raman_active": true, "kinetic_energy": "Se 88%", "motion": "stretches Os–Se"}]}, "ground_state": {"method": "r²SCAN", "program": "dft", "energy_above_hull_meV_per_atom": 0, "magnetic_order": "none"}, "notes_on_the_results": {"notes": ["The Born charges, as means over directions and each element's atoms, are −5.90 for Os, 3.75 for Sb and 2.15 for Se."]}, "run_times": {"this_property": ["r²SCAN DFPT Γ-point phonons, permittivity and Born charges with their ground state (12 atoms, 96 k-points, further k-points of its own for the field's response): 1.8 min on 16 vCPUs (Intel Xeon)."]}}